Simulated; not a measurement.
{"formula": "Sn2SiS4", "space_group": "P2_1/m", "property": "Mössbauer parameters", "of": {"nucleus": "119Sn"}, "method": {"name": "r²SCAN+rVV10", "program": "dft", "known_error": "In our tests its isomer shifts missed 27 measured ones by 0.12 mm/s on average, and its splittings were typically a quarter off, and too large for tin(II)."}, "notes": ["The parameters are for atoms at rest. Velocities are for the γ ray of 23.87 keV. The splitting has the sign of eQVzz, for the excited level's tabulated quadrupole moment Q of −132 mb (Stone, IAEA, INDC(NDS)-0833, 2021). A site's number counts its element's sites in the structure's order.", "The isomer shift is against CaSnO₃ or SnO₂, from the density at the nucleus by a straight line that is fitted to the measured shifts of 27 sites. How well it ranks similar crystals hasn't been tested.", "Spin–orbit coupling is left out, which can move the gradients at and beside Sn. In our tests it moved some heavy elements' by next to nothing, and Bi's in Bi₂Se₃ by over half.", "Where the asymmetry is near 1, the signs and Vzz's axis say little.", "The remaining notes are on the crystal's structure and ground state.", "The gap in r²SCAN+rVV10 is typically 20 to 30% too narrow, by our tests."], "values": {"sites": {"Sn1": {"isomer_shift_mm_per_s": 3.65, "quadrupole_splitting_mm_per_s": -1.96, "Vzz_1e21_V_per_m2": 20.9, "asymmetry": 0.92, "Vzz_axis": "along b"}, "Sn2": {"isomer_shift_mm_per_s": 3.68, "quadrupole_splitting_mm_per_s": 0.33, "Vzz_1e21_V_per_m2": -3.92, "asymmetry": 0.34, "Vzz_axis": "at 43° to its shortest bond (to S)"}}, "mean_isomer_shift_mm_per_s": 3.67}, "structure": {"cell": {"a": 6.469, "b": 6.467, "c": 8.482, "beta": 107.96}, "sites": [["Sn", "2e", 0.2197, 0.25, 0.4392], ["Sn", "2e", 0.2707, 0.25, 0.9376], ["Si", "2e", 0.6928, 0.25, 0.2803], ["S", "2e", 0.86, 0.25, 0.539], ["S", "2e", 0.9292, 0.25, 0.1537], ["S", "4f", 0.4761, 0.502, 0.2056]], "relaxed_in": "r²SCAN+rVV10", "starting_structure": "a calculated one from the Alexandria database"}, "ground_state": {"method": "r²SCAN+rVV10", "program": "dft", "energy_above_hull_meV_per_atom": 30, "magnetic_order": "none"}, "notes_on_the_results": {"notes": ["By Löwdin's projections, Sn1's valence shell holds 1.88 s and 1.58 p electrons, of which the p orbital along the axis of Vzz holds 0.43 electrons, and the two across it 0.57 each on average; Sn2's valence shell holds 1.89 s and 1.58 p electrons, of which the p orbital along the axis of Vzz holds 0.56 electrons, and the two across it 0.51 each on average. These counts move charge from anions to cations, so they compare only between sites with like neighbours, and to about 0.03 electron. In our tests an imbalance of under 0.2 electron followed the gradient poorly. In a few test crystals an s electron was worth about +3.6 mm/s of shift, and a p electron −0.4.", "The remaining notes are on the crystal's structure and ground state.", "Another structure of this formula, one built by analogy with a form of Pb₂SiSe₄, in space group P2_1/c, lies 26 meV per atom below the crystal."]}, "run_times": {"this_property": ["r²SCAN+rVV10 single point with electric field gradients (14 atoms, 120 k-points): 9 s on 16 vCPUs (AMD EPYC).", "r²SCAN+rVV10 single point (14 atoms, 120 k-points): 12 s on 16 vCPUs (AMD EPYC).", "Together these used 5.6 vCPU-minutes."]}}